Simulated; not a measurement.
{"title": "CH₃* + H* → CH₄(g), at two neighbouring top atoms (Ge–CH₃ and Sn–H) on otherwise H-covered Ge(111)", "sort": "recombinative desorption", "process": "epitaxy on Ge from the vapour, or its doping, pretreatment or contamination", "equation": "CH₃* + H* → CH₄(g)", "surface": "H-covered Ge(111): unreconstructed. Each dangling bond bears H, except at the reacting site. The site is two neighbouring top atoms (Ge and Sn), of which the first bears CH₃ and the second H. In the equation, * marks a group on the surface.", "series": [{"series": "recombinative desorption, as the reaction changes (crystal: Ge; face: (111); cover of the other sites: H; site: two neighbouring top atoms; site's atoms: Ge and Sn)", "what_changes": "the reaction", "here": "CH₃* + H* → CH₄(g), at two neighbouring top atoms (Ge–CH₃ and Sn–H)"}, {"series": "recombinative desorption, as the site's atoms change (reaction: CH₃* + H* → CH₄(g); crystal: Ge; face: (111); cover of the other sites: H; site: two neighbouring top atoms)", "what_changes": "the site's atoms", "here": "at two neighbouring top atoms (Ge–CH₃ and Sn–H)"}, {"series": "recombinative desorption, as the face changes (reaction: CH₃* + H* → CH₄(g); crystal: Ge; cover of the other sites: H; site's atoms: Ge and Sn)", "what_changes": "the face", "here": "(111), at two neighbouring top atoms (Ge–CH₃ and Sn–H)"}], "method": {"slab": "The slab has 8 atomic layers, and was built at the bulk's r²SCAN+rVV10 lattice constants. Its lowest two layers are held, as is the underside's ending of H. The top's reconstruction and cover were chosen, and weren't tested against others. For this record DFT relaxed all but the 27 held atoms of the slab's 93 (SnGe₇₁CH₂₀), in a periodic cell of 12.00 by 12.00 Å at 120° (1.25 nm²) that is 30 Å high.", "dft": "Plane-wave PAW DFT in our DFT code, with a cutoff of 510 eV (around which the plane waves fade out), a 2×2 mesh of k-points shifted from Γ by 0.5 and 0.5 of a step, Gaussian smearing of 0.02 eV and a dipole correction. Each gas is one molecule in a box, at the same cutoff. Structures were converged on r²SCAN+rVV10's own forces, to 0.03 eV/Å unless a doubt says otherwise, by our optimiser, in which a learned potential only chooses the next point. Each energy is then a single point with a search for lower electronic states, magnetic ones included. The values in HSE06-D3(BJ), rev-vdW-DF2 and RPBE are such single points on r²SCAN+rVV10's structures, and not those methods' own minima or saddles. RPBE has no dispersion term, so can put a state that dispersion binds, as it does a large adsorbed molecule, far too high.", "search": "Paths were searched with the potential PET-MAD (PET-MAD-S 1.6, learned from r²SCAN without spin), with D3(BJ) added. From 1 choice of reacting atoms it relaxed 102 poses with the bonds half made, tried to climb from 8 of them to saddles, and drove the bonds from 10 other starts, and found 11 paths, repeats included. 2 of the lowest paths were then tried in DFT. The record gives one that runs downhill from the gas if there is one, and otherwise the lowest, preferring those without side reactions. Each saddle has a negative curvature in DFT, and was followed down on both sides. A lower path, or another reaction altogether, may exist.", "zero_point_terms": "They are harmonic, from the vibrations of 12 atoms at and around the reacting bonds, with all the others held. Each is for r²SCAN+rVV10's own states, and needn't suit a method whose value is between others."}, "known_errors": ["This sort of step missed our check against measurements. Against 6 measured barriers to the desorption of H₂ from Si, Ge and diamond, and of HCl and HBr from Ge, with zero-point terms added and the lowest of our mechanisms for each, r²SCAN+rVV10 was off by 0.33 eV on average (15% of their mean size), and too high in 4. On the same structures the error was 0.34 eV (15%) in HSE06-D3(BJ), 0.43 eV (19%) in rev-vdW-DF2, 0.49 eV (21%) in RPBE. Of 8 differences over 0.3 eV between those cases, r²SCAN+rVV10 had the right sign in 8, and was off by 0.63 eV (39%) on average. Most of the references rest on desorption peaks with an assumed prefactor, and are uncertain by about 15%. The largest misses, on diamond, are each for one mechanism. ", "In 94 random steps of this kind, a second search with two to four times the tries found a path more than 0.1 eV lower, or one with no barrier, in 6, where barriers averaged 1.0 eV. Six slower ones hadn't ended, and neither search can find a mechanism that wasn't among its routes.", "On our structures, mostly of non-metals, VASP's single points repeated 133 of r²SCAN+rVV10's barriers to 0.008 eV on average (1% of their mean size), and 159 reaction energies to 0.012 eV (1%). A finer k-mesh moved such values by under 0.01 eV on average (under 1%), and by 0.17 eV at most.", "Energies are electronic ones, extrapolated to no smearing, with no zero-point, thermal or entropy terms and no spin–orbit coupling. They hold for this slab and coverage, and the slab's size wasn't varied for this case."], "reacting_bonds": {"site_and_mechanism": "the two groups join and leave", "bonds_to_form": ["C90–H89"], "bonds_to_break": ["Ge5–C90", "Sn1–H89"]}, "outcome": "One saddle was found on the path.", "values": [{"quantity": "barrier", "definition": "The energy of the saddle less that of the surface before the step.", "eV": {"r²SCAN+rVV10": 2.28, "HSE06-D3(BJ)": 2.42, "rev-vdW-DF2": 1.98, "RPBE": 2.06}, "agreement": "The slab's 3 methods with dispersion span 0.44 eV, or 19% of r²SCAN+rVV10's value.", "zero_point_term_to_add_eV": {"r²SCAN+rVV10": -0.09}}, {"quantity": "reverse barrier", "definition": "The energy of the saddle less that of the path's end.", "eV": {"r²SCAN+rVV10": 1.57, "HSE06-D3(BJ)": 1.69, "rev-vdW-DF2": 1.67, "RPBE": 1.85}, "agreement": "The slab's 3 methods with dispersion span 0.12 eV, or 8% of r²SCAN+rVV10's value.", "zero_point_term_to_add_eV": {"r²SCAN+rVV10": -0.15}}, {"quantity": "reaction energy", "definition": "The energy of the products apart less that of the surface before the step. It's negative where the step releases energy. The surface after is the lowest of 3 relaxed forms.", "eV": {"r²SCAN+rVV10": 0.88, "HSE06-D3(BJ)": 0.95, "rev-vdW-DF2": 0.46, "RPBE": 0.13}, "agreement": "The slab's 3 methods with dispersion agree on the sign, and span 0.49 eV, or 56% of r²SCAN+rVV10's value. RPBE, without dispersion, has the same sign as r²SCAN+rVV10.", "zero_point_term_to_add_eV": {"r²SCAN+rVV10": 0.04}}, {"quantity": "reaction energy before anything leaves", "definition": "The energy of the path's end less that of the surface before the step.", "eV": {"r²SCAN+rVV10": 0.71, "HSE06-D3(BJ)": 0.72, "rev-vdW-DF2": 0.3, "RPBE": 0.21}, "agreement": "The slab's 3 methods with dispersion agree on the sign, and span 0.42 eV, or 59% of r²SCAN+rVV10's value. RPBE, without dispersion, has the same sign as r²SCAN+rVV10.", "zero_point_term_to_add_eV": {"r²SCAN+rVV10": 0.06}}, {"quantity": "desorption energy of what leaves", "definition": "The energy of the products apart less that of the path's end. It includes the surface's relaxation afterwards, and no barrier to it was searched for.", "eV": {"r²SCAN+rVV10": 0.18, "HSE06-D3(BJ)": 0.23, "rev-vdW-DF2": 0.16, "RPBE": -0.07}, "agreement": "The slab's 3 methods with dispersion agree on the sign, and span 0.07 eV, or 39% of r²SCAN+rVV10's value. RPBE, without dispersion, has the opposite sign to r²SCAN+rVV10.", "zero_point_term_to_add_eV": {"r²SCAN+rVV10": -0.02}}], "rate_constants": {"about": "log₁₀ of rates in s⁻¹ over one saddle at one site, by harmonic transition-state theory. Each takes its method's energies, and r²SCAN+rVV10's quantum vibrations of the atoms that the zero-point terms cover, with those under 50 cm⁻¹ raised to that. The spread is that of the methods with dispersion. It isn't the whole error, since tunnelling, other paths, anharmonic motion and the other atoms' entropy are left out. None is given where a barrier is too low for the theory, or from a molecule that the method binds by under 3kT. They haven't been checked against measurements, and aren't rates of growth or etching.", "tables": [{"of": "From the surface before the step over the saddle.", "rates": [{"celsius": 300, "log10_per_second": {"r²SCAN+rVV10": -6.3, "HSE06-D3(BJ)": -7.5, "rev-vdW-DF2": -3.7, "RPBE": -4.3}, "spread_in_decades": 3.8}, {"celsius": 400, "log10_per_second": {"r²SCAN+rVV10": -3.4, "HSE06-D3(BJ)": -4.4, "rev-vdW-DF2": -1.1, "RPBE": -1.7}, "spread_in_decades": 3.3}, {"celsius": 500, "log10_per_second": {"r²SCAN+rVV10": -1.2, "HSE06-D3(BJ)": -2.1, "rev-vdW-DF2": 0.7, "RPBE": 0.2}, "spread_in_decades": 2.8}]}, {"of": "Backwards from the path's end over the saddle. The molecule can desorb instead, so this doesn't rank gases by how readily they react.", "rates": [{"celsius": 300, "log10_per_second": {"r²SCAN+rVV10": -2.3, "HSE06-D3(BJ)": -3.4, "rev-vdW-DF2": null, "RPBE": null}}, {"celsius": 400, "log10_per_second": {"r²SCAN+rVV10": null, "HSE06-D3(BJ)": -1.4, "rev-vdW-DF2": null, "RPBE": null}}, {"celsius": 500, "log10_per_second": {"r²SCAN+rVV10": null, "HSE06-D3(BJ)": 0.1, "rev-vdW-DF2": null, "RPBE": null}}]}]}, "states": {"about": "All of these are r²SCAN+rVV10's, unless a key names another method. An atom's number is its place in the cell, and a bonded neighbour is any atom within about 1.3 times the sum of the covalent radii, which at a saddle can be a mere contact. Energies count from the surface before the step, with any arriving gas far away. An imaginary wavenumber is from DFT's curvature along a direction that the optimiser's model gave, so its size is a lower limit. Stiff vibrations are the harmonic ones above 1300 cm⁻¹, of the atoms around the reacting bonds alone. Bader's charges are left out where their basins were doubtful, and on a slab with covalent bonds between like atoms, where their signs can mislead. Löwdin's are on another scale, and are too positive by the electrons that their orbitals miss, as their mean shows. A slab's gap and edges are those of the whole thin slab at its k-points, surface states and underside included, so they aren't the material's own. Those points omit Γ, so they can overstate even the slab's gap, and serve only to compare states. Where a molecule has no bound empty level, its LUMO is a state of its box. The dipole is the whole cell's, and is positive where its positive end is on top.", "in_order": [{"state": "the surface before the step", "is": "a minimum", "energy_eV": 0.0, "lengths_Å": {"C90–H89": 4.03, "Ge5–C90": 1.97, "Sn1–H89": 1.72}, "stiff_vibrations_per_cm": [1448, 1450, 1837, 3033, 3124, 3125], "bonded_neighbours_Å": {"Sn1": "H89 1.72, Ge10 2.58, Ge14 2.58, Ge13 2.58", "Ge5": "C90 1.97, Ge18 2.42, Ge14 2.42, Ge17 2.44", "H89": "Sn1 1.72", "C90": "H93 1.09, H91 1.09, H92 1.09, Ge5 1.97"}, "loewdin_charges_e": {"Sn1": 0.33, "Ge5": 0.3, "H89": -0.08, "C90": -0.68, "mean of all atoms": 0.03}, "gap_eV": {"r²SCAN+rVV10": 1.3, "HSE06-D3(BJ)": 1.63}, "band_edges_from_the_vacuum_eV": {"r²SCAN+rVV10": {"highest_filled": -4.49, "lowest_empty": -3.19}, "HSE06-D3(BJ)": {"highest_filled": -4.66, "lowest_empty": -3.02}}, "dipole_e_Å": 0.08}, {"state": "the path's start", "is": "a minimum", "energy_eV": 0.0, "lengths_Å": {"C90–H89": 4.04, "Ge5–C90": 1.97, "Sn1–H89": 1.72}}, {"state": "the saddle", "is": "a saddle", "energy_eV": 2.28, "lengths_Å": {"C90–H89": 1.47, "Ge5–C90": 2.2, "Sn1–H89": 2.05}, "angles_deg": {"Ge5–C90–H89": 79, "Sn1–H89–C90": 176}, "imaginary_wavenumber_per_cm": 1267, "stiff_vibrations_per_cm": [1305, 1419, 1456, 2840, 3048, 3133], "bonded_neighbours_Å": {"Sn1": "H89 2.05, Ge14 2.61, Ge13 2.62, Ge10 2.68", "Ge5": "C90 2.20, Ge14 2.42, Ge17 2.46, Ge18 2.47", "H89": "Sn1 2.05", "C90": "H91 1.09, H93 1.09, H92 1.11, Ge5 2.20"}, "loewdin_charges_e": {"Sn1": 0.07, "Ge5": 0.27, "H89": 0.13, "C90": -0.69, "mean of all atoms": 0.03}, "gap_eV": {"r²SCAN+rVV10": 0.98, "HSE06-D3(BJ)": 1.33}, "dipole_e_Å": 0.19}, {"state": "the path's end", "is": "a minimum", "energy_eV": 0.71, "lengths_Å": {"C90–H89": 1.09, "Ge5–C90": 3.37, "Sn1–H89": 3.59}, "stiff_vibrations_per_cm": [1320, 1332, 1545, 1549, 3009, 3102, 3125, 3150], "bonded_neighbours_Å": {"Sn1": "Ge13 2.66, Ge10 2.67, Ge14 2.67", "Ge5": "Ge18 2.40, Ge14 2.40, Ge17 2.42", "H89": "C90 1.09", "C90": "H91 1.09, H93 1.09, H92 1.09, H89 1.09"}, "loewdin_charges_e": {"Sn1": 0.07, "Ge5": 0.23, "H89": 0.18, "C90": -0.63, "mean of all atoms": 0.03}, "gap_eV": {"r²SCAN+rVV10": 0.43, "HSE06-D3(BJ)": 0.76}, "dipole_e_Å": 0.0}, {"state": "the surface after the step", "is": "a minimum", "bonded_neighbours_Å": {"Sn1": "Ge13 2.66, Ge10 2.67, Ge14 2.67", "Ge5": "Ge18 2.40, Ge14 2.40, Ge17 2.42"}, "loewdin_charges_e": {"Sn1": 0.09, "Ge5": 0.22, "mean of all atoms": 0.03}, "gap_eV": {"r²SCAN+rVV10": 0.32, "HSE06-D3(BJ)": 0.65}, "band_edges_from_the_vacuum_eV": {"r²SCAN+rVV10": {"highest_filled": -4.7, "lowest_empty": -4.38}, "HSE06-D3(BJ)": {"highest_filled": -4.84, "lowest_empty": -4.2}}, "dipole_e_Å": -0.09}, {"state": "the leaving gas", "is": "a molecule of CH₄", "lengths_Å": {"C90–H89": 1.09}, "bonded_neighbours_Å": {"H89": "C90 1.09", "C90": "H91 1.09, H93 1.09, H92 1.09, H89 1.09"}, "loewdin_charges_e": {"H89": 0.21, "C90": -0.65, "mean of all atoms": 0.04}, "homo_lumo_gap_eV": {"r²SCAN+rVV10": 9.73, "HSE06-D3(BJ)": 10.18}}]}, "structures": {"about": "Positions in Å of the reacting groups and the atoms that hold them, with the vacuum along +z. The slab is periodic in its plane, so two bonded atoms may be printed a cell apart. The minima and saddles are r²SCAN+rVV10's.", "the path's start": "Sn1 0.01 2.30 18.27; Ge5 2.03 5.79 18.14; Ge10 0.01 -0.09 17.32; Ge13 -2.06 3.50 17.32; Ge14 2.08 3.51 17.32; Ge17 0.02 6.91 17.32; Ge18 4.00 6.92 17.30; H89 0.01 2.30 20.00; C90 2.04 5.79 20.11; H91 2.93 5.29 20.47; H92 2.03 6.82 20.47; H93 1.16 5.27 20.48", "the saddle": "Sn1 0.08 2.46 18.61; Ge5 1.95 5.59 17.96; Ge10 0.03 0.04 17.47; Ge13 -1.98 3.46 17.33; Ge14 2.02 3.33 17.10; Ge17 -0.03 6.89 17.32; Ge18 3.97 6.90 17.40; H89 0.98 4.06 19.53; C90 1.66 5.22 20.10; H91 2.30 4.54 20.67; H92 2.20 6.19 20.14; H93 0.73 5.45 20.63", "the path's end": "Sn1 -0.02 2.29 18.88; Ge5 2.03 5.72 17.65; Ge10 0.01 0.07 17.39; Ge13 -1.91 3.40 17.37; Ge14 1.93 3.33 17.38; Ge17 -0.04 6.93 17.31; Ge18 4.07 6.95 17.29; H89 1.36 5.26 20.36; C90 1.79 6.04 20.99; H91 2.55 5.59 21.64; H92 2.26 6.81 20.38; H93 1.00 6.49 21.59"}, "run_times": ["relaxations with the learned potential PET-MAD and D3(BJ) (93 atoms): 31 s on 8 vCPUs (AMD EPYC).", "search for the step's paths with the learned potential PET-MAD and D3(BJ) (93 atoms): 1,400 s on 16 vCPUs (AMD EPYC).", "r²SCAN+rVV10 relaxation in our DFT code, with the learned potential PET-MAD choosing the steps, 9 runs (88 to 95 atoms): 86 to 1,582 s each on 16 vCPUs (AMD EPYC, Intel Xeon).", "r²SCAN+rVV10 single point in our DFT code, with a search for lower electronic states, 10 runs (88 to 93 atoms): 197 to 795 s each on 16 vCPUs (AMD EPYC, AMD EPYC 9755, Intel Xeon, Intel Xeon 6975P-C, Intel Xeon Platinum 8488C).", "r²SCAN+rVV10 search for saddles and their ends in our DFT code, with the learned potential PET-MAD choosing the steps (93 atoms): 2,083 s on 16 vCPUs (AMD EPYC).", "r²SCAN+rVV10 relaxation of a molecule in our DFT code, with the learned potential PET-MAD choosing the steps (5 atoms): 23 s on 8 vCPUs (Intel Xeon).", "r²SCAN+rVV10 single point of a molecule in our DFT code, with a search for lower electronic states (5 atoms): 26 s on 8 vCPUs (Intel Xeon).", "rev-vdW-DF2 single point of a molecule in our DFT code, with a search for lower electronic states (5 atoms): 14 s on 8 vCPUs (AMD EPYC).", "RPBE single point of a molecule in our DFT code, with a search for lower electronic states (5 atoms): 9 s on 8 vCPUs (AMD EPYC).", "HSE06-D3(BJ) single point of a molecule in our DFT code, with a search for lower electronic states (5 atoms): 15 s on 8 vCPUs (AMD EPYC).", "rev-vdW-DF2 single point in our DFT code, with a search for lower electronic states (93 atoms): 126 s on 16 vCPUs (AMD EPYC).", "RPBE single point in our DFT code, with a search for lower electronic states (93 atoms): 190 s on 16 vCPUs (Intel Xeon).", "HSE06-D3(BJ) single point in our DFT code, with a search for lower electronic states (93 atoms): 30 s on one H100.", "rev-vdW-DF2 single points on 3 structures in our DFT code, with a search for lower electronic states (93 atoms): 673 s on 16 vCPUs (Intel Xeon).", "RPBE single points on 3 structures in our DFT code, with a search for lower electronic states (93 atoms): 1,379 s on 16 vCPUs (Intel Xeon).", "HSE06-D3(BJ) single points on 3 structures in our DFT code, with a search for lower electronic states (93 atoms): 78 s on one H100.", "r²SCAN+rVV10 force constants by finite differences in our DFT code, 4 runs (88 to 93 atoms): 1,223 to 4,720 s each on 16 vCPUs (AMD EPYC, Intel Xeon).", "r²SCAN+rVV10 force constants by finite differences in our DFT code (5 atoms): 66 s on 8 vCPUs (AMD EPYC)."]}